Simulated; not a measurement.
{"formula": "Pd5In", "space_group": "C2/m", "property": "plasma frequency and Fermi velocity", "method": {"name": "r²SCAN", "program": "The DFT code and BoltzTraP2 26.3.1", "known_error": "In our tests on 28 metals, its plasma frequencies missed the measured ones by 13% in the median and were mostly too high, most of all in the magnets Fe and FeSn, at 1.7 and 2.6 times the measured."}, "notes": ["BoltzTraP2 interpolated the bands from 1598 irreducible k-points. The sums over the Fermi surface are at 300 K, without spin–orbit coupling. The plasma frequency is Drude's, unscreened. All electrons are taken to have one mean free path λ, which isn't calculated. Correlations that make electrons heavier are left out."], "values": {"plasma_frequency_eV": 4.71, "rms_fermi_velocity_1e5_m_per_s": 4.38, "resistivity_times_mean_free_path_1e-16_ohm_m2": 11.3, "lowest_plasma_frequency_eV": 3.94, "highest_plasma_frequency_eV": 5.2, "resistivity_times_mean_free_path_along_best_axis_1e-16_ohm_m2": 9.75, "resistivity_times_mean_free_path_along_worst_axis_1e-16_ohm_m2": 14.7}, "structure": {"cell": {"a": 8.862, "b": 3.974, "c": 5.614, "beta": 108.82}, "sites": [["Pd", "2a", 0, 0, 0], ["Pd", "4i", 0.3316, 0, 0.1657], ["Pd", "4i", 0.3345, 0, 0.6701], ["In", "2c", 0, 0, 0.5]], "relaxed_in": "r²SCAN", "starting_structure": "a calculated one from the Alexandria database"}, "ground_state": {"method": "r²SCAN", "program": "dft", "energy_above_hull_meV_per_atom": 4, "magnetic_order": "none"}, "notes_on_the_results": {"notes": ["The plasma frequency is 5.20 eV at 16° from the normal to the ab plane, 4.91 along b and 3.94 at 16° from a, with a root mean square of 4.71. On their own k-mesh, these sums have 0.69 states per eV and atom at the Fermi level.", "The resistivity times λ is 9.75 × 10⁻¹⁶ Ω m² at 19° from the normal to the ab plane, 10.4 along b and 14.7 at 19° from a, with a harmonic mean of 11.3."]}, "run_times": {"this_property": ["r²SCAN single point with band energies, 6 runs (6 atoms, 480 k-points): from 9 s (bands at 262 k-points) to 18 s (bands at 799 k-points) on 16 vCPUs, summing to 68 s.", "BoltzTraP2, band interpolation and Boltzmann transport, 3 runs (6 atoms, 7 bands): from 12 s (262 irreducible k-points) to 20 s (1,598 irreducible k-points) on 4 vCPUs (Intel Xeon), summing to 45 s.", "Together these used 21 vCPU-minutes."]}}